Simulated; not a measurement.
{"formula": "Ca2RhIrO6", "space_group": "C2/m", "property": "plasma frequency and Fermi velocity", "method": {"name": "r²SCAN", "program": "The DFT code and BoltzTraP2 26.3.1", "known_error": "In our tests on 28 metals, its plasma frequencies missed the measured ones by 13% in the median and were mostly too high, most of all in the magnets Fe and FeSn, at 1.7 and 2.6 times the measured."}, "notes": ["BoltzTraP2 interpolated the bands from 1326 irreducible k-points. The sums over the Fermi surface are at 300 K, without spin–orbit coupling. The plasma frequency is Drude's, unscreened. All electrons are taken to have one mean free path λ, which isn't calculated. Correlations that make electrons heavier are left out.", "These are the figures of the magnetic order that is given, and can change much with that order.", "The remaining notes are on the crystal's structure and ground state.", "Without a U, r²SCAN can turn an insulating oxide or halide with moments into a metal.", "The magnetic orders were compared without spin–orbit coupling, which is strong on Rh and Ir, and can change which is lowest.", "r²SCAN can give a metal moments that are too large, or that the real one lacks, and can choose the wrong order."], "caution": "Some of these results are doubtful; see the notes after them.", "values": {"plasma_frequency_eV": 1.28, "rms_fermi_velocity_1e5_m_per_s": 1.68, "resistivity_times_mean_free_path_1e-16_ohm_m2": 57.3, "lowest_plasma_frequency_eV": 0.34, "highest_plasma_frequency_eV": 1.9, "resistivity_times_mean_free_path_along_best_axis_1e-16_ohm_m2": 25.6, "resistivity_times_mean_free_path_along_worst_axis_1e-16_ohm_m2": 501, "spin_polarisation_of_current_percent": -100}, "structure": {"cell": {"a": 9.786, "b": 3.139, "c": 7.299, "beta": 90.09}, "sites": [["Ca", "4i", 0.2491, 0, 0.2427], ["Rh", "2a", 0, 0, 0], ["Ir", "2c", 0, 0, 0.5], ["O", "4i", 0.0772, 0, 0.7465], ["O", "4i", 0.3728, 0, 0.9492], ["O", "4i", 0.375, 0, 0.5526]], "relaxed_in": "r²SCAN", "starting_structure": "a calculated one from the Materials Project"}, "ground_state": {"method": "r²SCAN", "program": "dft", "energy_above_hull_meV_per_atom": 5, "magnetic_order": "ferromagnetic", "kind_of_order_is_decided_in_this_method": false}, "notes_on_the_results": {"notes": ["The plasma frequency is 1.90 eV along b, 1.07 along c and 0.34 along a, with a root mean square of 1.28.", "The resistivity times λ is 25.6 × 10⁻¹⁶ Ω m² along b, 88.1 along c and 501 along a, with a harmonic mean of 57.3.", "The mean plasma frequency is 0.01 eV for the majority spin and 1.28 eV for the minority spin, which add in squares. In these sums the two spins have 0.00 and 0.25 states per eV and atom. With one relaxation time, the current's spin polarisation is 100%, in favour of the minority spin.", "In this method it has few carriers, whose number rests on a slight overlap of the bands, so these figures are only rough.", "The remaining notes are on the crystal's structure and ground state.", "The magnetic order is undecided, since the lowest states are too close to rank with confidence.", "Spin–orbit coupling takes the ground state's density of states at the Fermi level from 0.23 to 0.28 per eV per atom."]}, "run_times": {"this_property": ["r²SCAN single point with band energies, 6 runs (10 atoms, 960 k-points, spin-polarised): from 21 s (bands at 208 k-points) to 34 s (bands at 320 k-points) on 16 vCPUs (AMD EPYC), summing to 2.7 min.", "BoltzTraP2, band interpolation and Boltzmann transport, 3 runs (10 atoms, 7 bands): from 3 s (208 irreducible k-points) to 10 s (1,326 irreducible k-points) on 4 vCPUs (AMD EPYC), summing to 17 s.", "Together these used 45 vCPU-minutes."]}}